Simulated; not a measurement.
{"material": "amorphous La₀.₈Ti₀.₂O₁.₆ on InGaAs₂", "family": "amorphous insulators on silicon, germanium and other cubic channels", "design": {"channel": "InGaAs2", "host": "La", "guest": "Ti", "share": 0.2, "nitrogen": 0}, "what": "one cell of amorphous La₀.₈Ti₀.₂O₁.₆", "formula": "La28Ti7O56", "method": "Quenched from the melt with the learned potential PET-MAD, which also gave the vibrations, and relaxed with its cell in r²SCAN (our DFT code). The gap with vibrations is from one snapshot, so its difference from the gap at rest is noisy. A gap is at Γ. It passes over one filled level for every 20 anions, and up to as many empty ones that are spread over fewer than ten atoms. The optical permittivity is from r²SCAN in VASP.", "check_against_measurements": {"summary": "This method failed its check, against internal photoemission from one group on 12 channels and photoemission from seven groups on silicon. Between channels, a change in the insulator's conduction edge over the channel's valence edge was 0.68 eV off (root mean square), where 0.5 was allowed and predicting no change gives 0.70. A change of insulator was 0.69 eV off for electrons, against 0.64, and 0.87 for holes, against 0.92. Without silica, both were about twice as far off as predicting no change. Against internal photoemission, the conduction edges of insulators other than silica lay 0.5 eV too low on silicon, on average, and 0.5 eV too high on germanium. Barriers for holes were 0.7 eV too high on average, and Al₂O₃'s and HfO₂'s on silicon 0.9 to 2.3 eV too high. Nine of the alloy channels weren't compared, SiGe among them. The channel's gap, which the barrier for electrons subtracts, is unchecked, as are the density, the permittivity and the bonds.", "properties": {}}, "caveats": ["By our own rule, a cell is partly crystallised if its cations' strongest Bragg peak is over half a perfect crystal's. Glassy ones have 0.15 to 0.4 of it, and some lie between.", "The hybrid's gaps of these glasses can miss those of real films by about 2 eV either way. Silica's is 9.9 eV against a measured 8.9 (Afanas'ev and Stesmans, 2000)."], "quench_ps": 13.8, "partly_crystallised": false, "density_g_cm3": 5.713, "optical_permittivity_zz": 4.223, "gap_ev": {"r2scan": 3.716, "hse06": 4.787, "dielectric_dependent_pbe0": 5.418, "dielectric_dependent_pbe0_with_vibrations": 5.095}, "cations": {"La": {"anions_around": 6.714, "median_bond_angstrom": 2.476}, "Ti": {"anions_around": 4.857, "median_bond_angstrom": 1.873}}, "largest_force_left_ev_angstrom": 0.037, "structure_from_learned_potential": {"lattice_angstrom": [[11.394, 0.0, 0.0], [0.0, 11.394, 0.0], [0.0, 0.0, 11.394]], "sites_fractional": [["O", 0.959, 0.7145, 0.3836], ["La", 0.5535, 0.1828, 0.7769], ["O", 0.7374, 0.7627, 0.4937], ["O", 0.8996, 0.1703, 0.0919], ["La", 0.0959, 0.8606, 0.3447], ["Ti", 0.9209, 0.8072, 0.8304], ["O", 0.7998, 0.9389, 0.8528], ["O", 0.2851, 0.3592, 0.1301], ["La", 0.5597, 0.0767, 0.4745], ["O", 0.5667, 0.872, 0.8518], ["La", 0.5972, 0.622, 0.4471], ["O", 0.046, 0.717, 0.7699], ["O", 0.0152, 0.3014, 0.287], ["O", 0.7198, 0.5299, 0.5976], ["O", 0.2446, 0.8728, 0.5148], ["La", 0.7018, 0.5205, 0.8032], ["Ti", 0.5923, 0.3521, 0.2818], ["O", 0.744, 0.3285, 0.3344], ["O", 0.7, 0.0231, 0.3249], ["O", 0.7962, 0.7041, 0.7895], ["O", 0.6795, 0.0527, 0.6491], ["La", 0.5541, 0.0227, 0.1731], ["La", 0.6095, 0.6435, 0.125], ["O", 0.2664, 0.3379, 0.3893], ["La", 0.9202, 0.5035, 0.2958], ["O", 0.5524, 0.5902, 0.9261], ["La", 0.3745, 0.8094, 0.2682], ["O", 0.3919, 0.1098, 0.0784], ["O", 0.3851, 0.3038, 0.7928], ["La", 0.0657, 0.3254, 0.0776], ["O", 0.523, 0.6872, 0.6428], ["La", 0.0117, 0.9995, 0.0419], ["O", 0.6939, 0.8612, 0.087], ["O", 0.0809, 0.517, 0.1619], ["La", 0.4196, 0.4217, 0.978], ["O", 0.0194, 0.9661, 0.8362], ["O", 0.9454, 0.9515, 0.2499], ["La", 0.7827, 0.8241, 0.3026], ["O", 0.7962, 0.2764, 0.7703], ["O", 0.1011, 0.3823, 0.8778], ["Ti", 0.3936, 0.7638, 0.5783], ["O", 0.2788, 0.5738, 0.9213], ["La", 0.2769, 0.5087, 0.2674], ["O", 0.9505, 0.4582, 0.4837], ["O", 0.9001, 0.1767, 0.5044], ["O", 0.9033, 0.8651, 0.6529], ["La", 0.8937, 0.0704, 0.6906], ["La", 0.6703, 0.8483, 0.671], ["O", 0.3159, 0.0232, 0.8545], ["O", 0.5721, 0.7765, 0.2846], ["O", 0.5045, 0.4451, 0.3775], ["La", 0.2074, 0.202, 0.8056], ["O", 0.3852, 0.6759, 0.443], ["O", 0.2101, 0.396, 0.6264], ["La", 0.9019, 0.6601, 0.5814], ["O", 0.4025, 0.0081, 0.3338], ["Ti", 0.6754, 0.9347, 0.9468], ["O", 0.6378, 0.09, 0.9774], ["La", 0.7757, 0.3377, 0.5574], ["O", 0.5993, 0.3483, 0.8873], ["O", 0.3749, 0.15, 0.5445], ["O", 0.1918, 0.7195, 0.235], ["O", 0.2013, 0.9679, 0.1503], ["La", 0.8772, 0.1448, 0.3022], ["La", 0.1794, 0.8901, 0.7441], ["Ti", 0.2619, 0.0373, 0.5081], ["O", 0.4271, 0.8806, 0.0685], ["La", 0.3939, 0.3563, 0.5517], ["O", 0.9341, 0.4857, 0.7258], ["La", 0.1256, 0.6803, 0.0415], ["La", 0.2907, 0.1749, 0.2446], ["O", 0.2288, 0.832, 0.9479], ["O", 0.4777, 0.9022, 0.5687], ["La", 0.4117, 0.7383, 0.8914], ["O", 0.4144, 0.6102, 0.1531], ["O", 0.5818, 0.272, 0.5885], ["O", 0.8774, 0.4016, 0.9602], ["O", 0.5993, 0.4079, 0.1315], ["O", 0.0182, 0.2398, 0.7168], ["Ti", 0.9445, 0.3559, 0.8087], ["O", 0.7421, 0.6041, 0.2736], ["O", 0.148, 0.1494, 0.0004], ["O", 0.1612, 0.0833, 0.3949], ["La", 0.7362, 0.2766, 0.0182], ["La", 0.0845, 0.2912, 0.4957], ["La", 0.1658, 0.5404, 0.7544], ["O", 0.5202, 0.2118, 0.2823], ["O", 0.9567, 0.7891, 0.9891], ["O", 0.1678, 0.0699, 0.6325], ["O", 0.2988, 0.7205, 0.7063], ["Ti", 0.3055, 0.9848, 0.0177]]}, "structure_after_r2scan": {"lattice_angstrom": [[11.704, -0.114, -0.005], [-0.114, 11.131, 0.241], [-0.005, 0.241, 11.431]], "sites_fractional": [["O", 0.955, 0.7081, 0.3775], ["La", 0.5048, 0.1658, 0.8008], ["O", 0.7385, 0.7673, 0.4933], ["O", 0.9007, 0.1653, 0.0864], ["La", 0.0969, 0.8559, 0.3452], ["Ti", 0.9235, 0.7894, 0.834], ["O", 0.7992, 0.9228, 0.8343], ["O", 0.2799, 0.357, 0.1337], ["La", 0.5604, 0.075, 0.4695], ["O", 0.5669, 0.88, 0.8492], ["La", 0.5944, 0.6244, 0.4446], ["O", 0.0648, 0.7097, 0.8201], ["O", 0.0072, 0.304, 0.2844], ["O", 0.7184, 0.516, 0.5808], ["O", 0.2482, 0.8754, 0.529], ["La", 0.6553, 0.5247, 0.7776], ["Ti", 0.6002, 0.3548, 0.2815], ["O", 0.7386, 0.3181, 0.3487], ["O", 0.6975, 0.0236, 0.3143], ["O", 0.8017, 0.6852, 0.7827], ["O", 0.7081, 0.0475, 0.618], ["La", 0.5584, 0.0301, 0.1611], ["La", 0.6094, 0.6406, 0.1241], ["O", 0.2632, 0.3427, 0.3875], ["La", 0.9146, 0.5029, 0.2921], ["O", 0.5403, 0.5914, 0.9292], ["La", 0.3755, 0.8104, 0.2645], ["O", 0.3975, 0.1343, 0.0651], ["O", 0.3672, 0.3137, 0.8006], ["La", 0.0685, 0.322, 0.0796], ["O", 0.5274, 0.6682, 0.6467], ["La", 0.0107, 0.9949, 0.0436], ["O", 0.6909, 0.8583, 0.0792], ["O", 0.0795, 0.515, 0.1629], ["La", 0.4146, 0.4134, 0.9834], ["O", 0.016, 0.9603, 0.8423], ["O", 0.9487, 0.95, 0.2507], ["La", 0.7822, 0.8239, 0.2987], ["O", 0.7883, 0.3568, 0.7823], ["O", 0.109, 0.3818, 0.877], ["Ti", 0.4013, 0.7596, 0.5888], ["O", 0.2752, 0.5765, 0.9339], ["La", 0.2708, 0.5129, 0.2577], ["O", 0.9403, 0.4488, 0.4812], ["O", 0.9111, 0.171, 0.4987], ["O", 0.9432, 0.8404, 0.657], ["La", 0.9123, 0.0475, 0.6742], ["La", 0.6734, 0.846, 0.6697], ["O", 0.324, 0.0411, 0.8463], ["O", 0.5717, 0.7727, 0.2816], ["O", 0.5084, 0.4483, 0.368], ["La", 0.1898, 0.2087, 0.7978], ["O", 0.3838, 0.6753, 0.4555], ["O", 0.2112, 0.3808, 0.6264], ["La", 0.8952, 0.6441, 0.5746], ["O", 0.4241, 0.0033, 0.3183], ["Ti", 0.6831, 0.9343, 0.9366], ["O", 0.6488, 0.0921, 0.9612], ["La", 0.7686, 0.3145, 0.5703], ["O", 0.5794, 0.3352, 0.8878], ["O", 0.3659, 0.1424, 0.5309], ["O", 0.1903, 0.7215, 0.2381], ["O", 0.2158, 0.9827, 0.1651], ["La", 0.8729, 0.1447, 0.2998], ["La", 0.1774, 0.887, 0.7588], ["Ti", 0.2429, 0.0399, 0.5195], ["O", 0.422, 0.8984, 0.0695], ["La", 0.391, 0.3539, 0.5447], ["O", 0.9878, 0.5067, 0.7144], ["La", 0.1141, 0.6784, 0.0327], ["La", 0.3055, 0.173, 0.2549], ["O", 0.2215, 0.8525, 0.9628], ["O", 0.4908, 0.8955, 0.5726], ["La", 0.4057, 0.748, 0.9219], ["O", 0.4139, 0.6226, 0.146], ["O", 0.5659, 0.2611, 0.6045], ["O", 0.9067, 0.4057, 0.9727], ["O", 0.6175, 0.4063, 0.1275], ["O", 0.984, 0.2432, 0.7343], ["Ti", 0.9512, 0.3829, 0.811], ["O", 0.7393, 0.6014, 0.2737], ["O", 0.1577, 0.1344, 0.9942], ["O", 0.1606, 0.079, 0.3929], ["La", 0.7446, 0.2888, 0.9915], ["La", 0.0784, 0.2968, 0.4893], ["La", 0.1872, 0.5398, 0.7549], ["O", 0.5204, 0.2159, 0.2826], ["O", 0.9409, 0.7824, 0.9971], ["O", 0.1428, 0.075, 0.635], ["O", 0.3118, 0.7291, 0.7228], ["Ti", 0.2973, 0.0105, 0.0206]]}, "run_times": ["r²SCAN and HSE06 on the channel's crystal in our DFT code (8 atoms): 279 s on 16 vCPUs (AMD EPYC).", "melt, quench and vibrations of the glass with PET-MAD, 6 runs (91 atoms): 893 to 1,368 s each on 4 vCPUs (AMD EPYC, Intel Xeon).", "r²SCAN relaxation of the glass in our DFT code, 6 runs (91 atoms): 183 to 804 s each on 16 vCPUs (AMD EPYC, Intel Xeon).", "levels of the glass in our DFT code, once with HSE06 and twice with dielectric-dependent PBE0, 6 runs (91 atoms): 216 to 385 s each on 16 vCPUs (AMD EPYC).", "melt and quench of the insulator on the channel with PET-MAD, 10 runs (230 atoms): 538 to 1,530 s each on 16 vCPUs (AMD EPYC, Intel Xeon).", "r²SCAN relaxation of the stack in our DFT code, 10 runs (230 atoms): 314 to 923 s each on 16 vCPUs (AMD EPYC)."]}